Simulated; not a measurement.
{"formula": "Ti3InN", "space_group": "Pm-3m", "property": "thermal expansion", "method": {"name": "the quasi-harmonic approximation to first order (Grüneisen's relation), by finite displacements in r²SCAN", "program": "The DFT code for the forces and stresses, with our own scripts for the phonons and their sums", "known_error": "In our test of r²SCAN on 24 metals, mostly elements, the mean coefficient near 300 K was typically 10% from the measured one, and nine in ten were within 27%."}, "notes": ["The phonons are frozen waves at 6 special wavevectors, in supercells of up to 30 atoms, with the crystal pulled and pushed by up to 0.8%.", "The modes and the stiffness are kept as at 0 K, so above 300 K a real crystal's coefficient usually rises further than these do.", "The full quasi-harmonic approximation, which lets the crystal soften as it swells and here, as a simplification, takes each frequency as a straight line in the strain, is no surer than the first order.", "The listed modes are at the volume of 0 K, and their Grüneisen parameters are for pressure from all sides. A single mode's is less sure than a group's, above all at a low frequency.", "Left out are defects, melting and other changes of phase, and any anharmonicity beyond the modes' shift with strain.", "The spins are held in their order of 0 K at every temperature, so the change of volume as that order is lost, as in Invar, is left out too, as is their heat capacity.", "In our test of r²SCAN on magnetic metals, the mean coefficient was 1% too high for Fe, 18% too high for Co, 19% too low for Ni (against values from memory), and 2.4 times the measured one for Cr, which is near its Néel point.", "A mean coefficient is over the directions, and at one temperature unless a range is named. The bulk moduli are Reuss's bound. Those at 0 and 300 K are the static lattice's at those temperatures' volumes, so they have only the softening that comes from swelling. The modes are grouped by frequency, and their Grüneisen parameters are weighted by heat capacity. Those, the thermal pressures and any compliances are at the volume of 0 K with zero-point motion, and the mean coefficient is the thermal pressure over three times the modulus there.", "Wavevectors q are in the reciprocal axes of the conventional cell.", "The remaining notes are on the crystal's structure and ground state.", "A real form can lie above another if it is made at high pressure or temperature. DFT can also misrank two forms, as r²SCAN puts rutile above anatase, and hcp Co above bcc."], "caution": "The crystal's structure or ground state is in some doubt; see the notes after the results.", "structure": {"cell": {"a": 4.194}, "sites": [["Ti", "3c", 0, 0.5, 0.5], ["In", "1a", 0, 0, 0], ["N", "1b", 0.5, 0.5, 0.5]], "relaxed_in": "r²SCAN", "starting_structure": "a calculated one from the Materials Project"}, "values": {"mean_linear_expansion_at_300_K_1e-6_per_K": 5.3, "mean_linear_expansion_by_temperature_1e-6_per_K": {"100 K": 2.1, "200 K": 4.3, "300 K": 5.3, "400 K": 5.7, "500 K": 5.9, "700 K": 5.9, "1000 K": 5.8, "1300 K": 5.6}, "mean_linear_expansion_from_300_to_1000_K_1e-6_per_K": 5.8, "fully_quasi_harmonic_expansion_at_300_K_1e-6_per_K": 5.4, "electrons_part_of_expansion_1e-6_per_K": -0.3, "mean_gruneisen_parameter_at_300_K": 0.94, "mean_frequency_by_third_of_the_modes_cm-1": {"lowest": 120, "middle": 207, "highest": 431}, "gruneisen_parameter_by_third_of_the_modes": {"lowest": 0.4, "middle": 1.2, "highest": 1.7}, "part_of_mean_expansion_by_third_of_the_modes_1e-6_per_K": {"lowest": 0.8, "middle": 2.3, "highest": 2.5}, "thermal_pressure_at_300_K_MPa_per_K": 2.3, "zero_point_swelling_percent_of_volume": 0.49, "volume_at_300_K_Å3_per_atom": 14.87, "density_at_300_K_g_per_cm3": 6.09, "static_bulk_modulus_GPa": 150, "bulk_modulus_at_0_K_GPa": 148, "bulk_modulus_at_300_K_GPa": 146, "heat_capacity_at_constant_pressure_at_300_K_J_per_K_mol_atoms": 22.2, "specific_heat_at_300_K_J_per_g_K": 0.407, "electrons_part_of_heat_capacity_J_per_K_mol_atoms": 0.5, "calculated_wavevectors": [{"at": "q = (1/6, 0, 0)", "percent_of_zone": 7.4, "modes_as_cm-1_and_gruneisen_parameter": [[39, -0.5], [39, -0.5], [76, 0.6], [169, 1.2], [169, 1.2], [187, 1.41], [203, -0.49], [217, 0.56], [217, 0.56], [238, 1.5], [254, 1.06], [254, 1.06], [555, 2.07], [555, 2.07], [589, 1.55]]}, {"at": "q = (1/3, 1/6, 0)", "percent_of_zone": 29.6, "modes_as_cm-1_and_gruneisen_parameter": [[78, -0.1], [79, -0.2], [136, 1.4], [144, 1.4], [175, 1.16], [181, 0.78], [193, 0.96], [208, 1.25], [215, 0.83], [236, 0.52], [236, 1.44], [266, 1.6], [510, 1.92], [551, 2.08], [590, 1.65]]}, {"at": "q = (1/3, 1/3, 1/6)", "percent_of_zone": 29.6, "modes_as_cm-1_and_gruneisen_parameter": [[98, -0.3], [106, 0.4], [139, 1.2], [151, 0.7], [161, 0.9], [176, 0.44], [182, 0.94], [213, 2.26], [213, 1.22], [243, 1.12], [247, 1.48], [291, 1.95], [506, 1.97], [509, 2.0], [586, 1.62]]}, {"at": "X", "percent_of_zone": 3.7, "modes_as_cm-1_and_gruneisen_parameter": [[121, 0.6], [121, 0.6], [129, -0.2], [129, -0.2], [151, 1.4], [167, 0.2], [185, 1.69], [207, 1.23], [207, 1.23], [212, 1.0], [212, 1.0], [297, 2.04], [539, 1.03], [552, 2.14], [552, 2.14]]}, {"at": "q = (1/2, 1/3, 0)", "percent_of_zone": 14.8, "modes_as_cm-1_and_gruneisen_parameter": [[84, -2.5], [90, -1.5], [115, 0.4], [122, 0.5], [135, 1.4], [184, 1.44], [192, 1.04], [195, 0.74], [206, 1.19], [223, 2.06], [247, 1.02], [315, 1.86], [506, 2.0], [540, 1.18], [541, 2.11]]}, {"at": "q = (1/2, 1/3, 1/3)", "percent_of_zone": 14.8, "modes_as_cm-1_and_gruneisen_parameter": [[95, -0.1], [108, 0.9], [118, 0.6], [137, -0.3], [143, 0.7], [154, -0.2], [216, 2.2], [230, 2.57], [245, 1.5], [250, 1.65], [258, 1.57], [338, 2.0], [500, 2.07], [507, 2.07], [547, 1.26]]}]}, "measured": ["Measured: density 6.15 g/cm³ (cubic, X-ray density)."], "ground_state": {"method": "r²SCAN", "program": "dft", "energy_above_hull_meV_per_atom": 28, "magnetic_order": "antiferromagnetic"}, "notes_on_the_results": {"notes": ["As a check, a set that samples the zone more coarsely (3 special wavevectors, in supercells of up to 20 atoms) gives a mean coefficient of 5.2 × 10⁻⁶/K and a mean Grüneisen parameter of 0.93, both at 300 K. Both sets were chosen by the learned potential PET-OMat, which gives 9.2 × 10⁻⁶/K for the mean coefficient at 300 K, on a structure that the potential relaxed and DFT didn't.", "In the coarser set of wavevectors, the Grüneisen parameters of the groups of modes differ by up to 0.06, and their mean frequencies by up to 3%.", "Modes with a negative Grüneisen parameter cancel 7% of what the rest adds to the mean coefficient. In the coarser set that share is 8%.", "In DFT the crystal has no imaginary mode at the wavevectors that were calculated for these numbers, near the volume that zero-point motion gives it. The electrons are smeared by 0.25 eV, which can hide an instability that comes from states near the Fermi level. The crystal is stable throughout the zone in the learned potential PET-OMat, on a structure that the potential relaxed and DFT didn't.", "A separate calculation of its harmonic spectrum, by frozen waves, found no imaginary mode at its own wavevectors.", "The remaining notes are on the crystal's structure and ground state.", "The crystal lies 28 meV per atom above another structure of this formula, one from OQMD in space group Cmcm.", "DFT often gives a metal weak moments that the real one lacks, so this one's may not be real.", "In its magnetic order, a distortion strains the crystal by up to 2.8% and shifts atoms by up to 0.02 Å, which is averaged out in the structure that is given."]}, "run_times": {"this_property": ["The learned potential PET-OMat, relaxation, and quasi-harmonic phonons in supercells (5-atom unit cell): 33 s on 4 vCPUs (AMD EPYC).", "r²SCAN single point (10 atoms, 576 k-points, spin-polarised): 49 s on 4 vCPUs (AMD EPYC).", "r²SCAN single point, 13 runs (10 atoms, 576 k-points, spin-polarised): from 38 s to 58 s (541 eV cutoff) on 4 vCPUs (AMD EPYC), summing to 11 min.", "r²SCAN single point, 98 runs (spin-polarised): from 17 s (10 atoms, 180 k-points) to 3.2 min (30 atoms, 72 k-points) on 16 vCPUs (AMD EPYC), summing to 2.5 h.", "Together these used 40 vCPU-hours."]}}